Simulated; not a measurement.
{"formula": "Hf3N4", "space_group": "I-43d", "property": "the elastic constants, and the bulk, shear and Young's moduli", "method": {"name": "small strains, starting from the crystal as relaxed in r²SCAN+D4", "program": "our DFT code", "run_in": "r²SCAN+D4", "as_run": ["Our DFT code strained the relaxed crystal, in r²SCAN+D4."], "in_general": "The cell is strained slightly along each independent direction, its atoms are relaxed, and the elastic constants are read from the stresses, in the ground state's own method and magnetic order. The moduli are Hill's means for a dense polycrystal at 0 K. They say how a perfect crystal gives at first, and nothing of when it yields or breaks. Our DFT code, VASP or ABINIT gives the forces and stresses, and our own scripts fit the constants to them. Outside our DFT code they also relax the atoms, and they correct VASP's stress for its cutoff."}, "notes": ["Our DFT code strained the relaxed crystal, in r²SCAN+D4."], "structure": {"cell": {"a": 6.692}, "sites": [["Hf", "12a", 0.375, 0, 0.25], ["N", "16c", 0.0653, 0.0653, 0.0653]], "relaxed_in": "r²SCAN+D4", "starting_structure": "a measured one from the Crystallography Open Database"}, "values": {"bulk_modulus_in_GPa": 223, "shear_modulus_in_GPa": 123, "Young's_modulus_in_GPa": 311}, "notes_on_the_results": {"notes": ["Elastic constants in GPa (atoms relaxed under strains of about 1%): C₁₁ = 416, C₁₂ = 127, C₄₄ = 110.", "A polycrystal, by Hill's mean: bulk modulus 223 GPa, shear modulus 123 GPa, Young's modulus 311 GPa, Poisson's ratio 0.27.", "A scan of these strained cells with the program dftd4 found no sharp step in D4."]}, "run_times": {"this_calculation": ["Our DFT code, r²SCAN+D4 relaxation in a fixed cell for the elastic constants, 2 runs (14 atoms, 5×5×5 k-mesh, 5 steps): 10 to 24 s each on 16 vCPUs.", "Our DFT code, r²SCAN+D4 relaxation in a fixed cell for the elastic constants (14 atoms, 5×5×5 k-mesh, 1 step): 6 s on 4 vCPUs (AMD EPYC).", "dftd4, D4 dispersion coefficients under strain (14 atoms): 1 s on 4 vCPUs (Intel Xeon).", "Together these used 9.5 vCPU-minutes."]}}